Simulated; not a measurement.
{"formula": "CsEu(BH4)3", "space_group": "P2_12_12", "property": "Mössbauer parameters", "of": {"nucleus": "151Eu"}, "method": {"name": "r²SCAN", "program": "dft", "known_error": "In our tests its isomer shifts missed 26 measured ones by 1.3 mm/s on average, of a range of 14."}, "notes": ["The parameters are for atoms at rest. Velocities are for the γ ray of 21.54 keV. The coupling is eQVzz, for the ground level's tabulated quadrupole moment Q of +903 mb (Stone, IAEA, INDC(NDS)-0833, 2021).", "The isomer shift is against EuF₃, from the density at the nucleus by a straight line that is fitted to the measured shifts of 26 sites. It spreads the shifts of Eu(II) about half as widely again as they are measured. For Eu(III) it has held only in oxides and a fluoride. Beside Cl and Br, r²SCAN left that ion partly divalent, and its shift 4 mm/s too low. We haven't compared this nucleus's calculated couplings with measured ones.", "Spin–orbit coupling is left out, which can move the gradients at and beside Eu. In our tests it moved some heavy elements' by next to nothing, and Bi's in Bi₂Se₃ by over half.", "The gradients are those of the magnetic state, whose order, uneven filling of the orbitals or slight distortion can give a site a gradient or an asymmetry that the structure's symmetry forbids.", "The line was fitted to shifts from −13.6 to +0.8 mm/s, so one outside that range may be further off.", "The remaining notes are on the crystal's structure and ground state.", "r²SCAN can make the volume of a compound of divalent Eu 5% too small.", "r²SCAN puts europium's filled 4f states too high, so the real gap may be much wider than r²SCAN's.", "r²SCAN can choose the wrong magnetic order, or give one to a crystal that really has none."], "caution": "The crystal's structure or ground state is in some doubt; see the notes after the results.", "structure": {"cell": {"a": 7.811, "b": 8.139, "c": 6.028}, "sites": [["Cs", "2a", 0, 0, 0.0475], ["Eu", "2b", 0, 0.5, 0.4831], ["B", "2b", 0, 0.5, 0.9838], ["B", "4c", 0.19, 0.8121, 0.5653], ["H", "4c", 0.0741, 0.602, 0.0982], ["H", "4c", 0.1062, 0.4292, 0.8691], ["H", "4c", 0.0625, 0.7682, 0.6642], ["H", "4c", 0.1839, 0.2777, 0.323], ["H", "4c", 0.2019, 0.745, 0.3845], ["H", "4c", 0.1799, 0.9608, 0.5391]], "relaxed_in": "r²SCAN", "starting_structure": "a guess, made by putting other elements into another crystal's structure, and relaxing or resizing it with learned potentials"}, "values": {"sites": {"Eu": {"isomer_shift_mm_per_s": -13.9, "quadrupole_coupling_mm_per_s": 2.94, "Vzz_1e21_V_per_m2": 2.34, "asymmetry": 0.44, "Vzz_axis": "at 57° to its shortest bond (to H)"}}}, "ground_state": {"method": "r²SCAN", "program": "dft", "energy_above_hull_meV_per_atom": 0, "magnetic_order": "ferromagnetic", "kind_of_order_is_decided_in_this_method": false}, "notes_on_the_results": {"notes": ["No hyperfine field is given, since in our tests at Eu and Gd its contact part was 3 to 8 times the whole measured field.", "The remaining notes are on the crystal's structure and ground state.", "The magnetic order is undecided, since the lowest states are too close to rank with confidence.", "The gap depends on the order: in r²SCAN and on the same k-points, another state, with opposed spins and no net moment, has a gap that is 0.17 eV wider."]}, "run_times": {"this_property": ["r²SCAN single point with electric field gradients (34 atoms, 128 k-points, spin-polarised): 56 s on 16 vCPUs (Intel Xeon)."]}}